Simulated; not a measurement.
{"formula": "RbTlCoBr4", "space_group": "P2_1/m", "property": "altermagnetism and spin splitting", "method": {"name": "r²SCAN+U+rVV10 (U = 2.3 eV on Co)", "program": "dft", "known_error": "Its classing of a given order agreed with a second analysis for all 137 antiferromagnets in our tests, so it is as sure as the calculated order and structure."}, "notes": ["These values belong to the calculated collinear order, which may well not be the real one, and another order would have others.", "In the calculated order, spins are opposed in half of the Co–Co pairs at 6.09 Å and in half at 6.23 Å. The real crystal's pattern can be another.", "The values leave out spin–orbit coupling.", "The remaining notes are on the crystal's structure and ground state.", "In our tests on five chlorides and bromides, the gap in r²SCAN with a U was up to 1.5 eV too narrow.", "r²SCAN+U+rVV10 can choose the wrong magnetic order, or give one to a crystal that really has none."], "values": {"is_altermagnet": false, "largest_spin_moment_within_a_sphere_μB": 2.58}, "structure": {"cell": {"a": 7.079, "b": 7.313, "c": 9.435, "beta": 109.57}, "sites": [["Rb", "2e", 0.1992, 0.25, 0.035], ["Tl", "2e", 0.2938, 0.25, 0.5829], ["Co", "2e", 0.7995, 0.25, 0.2226], ["Br", "2e", 0.5746, 0.25, 0.3641], ["Br", "2e", 0.6417, 0.25, 0.951], ["Br", "4f", 0.0255, -0.0059, 0.291]], "relaxed_in": "r²SCAN+U+rVV10 (U = 2.3 eV on Co)", "starting_structure": "a calculated one from the Alexandria database"}, "ground_state": {"method": "r²SCAN+U+rVV10", "program": "dft", "energy_above_hull_meV_per_atom": 8, "magnetic_order": "antiferromagnetic"}, "notes_on_the_results": {"notes": ["It isn't an altermagnet, since a translation takes one spin's atoms to the other's, which makes the two spins' bands the same at every k-point. None of the orders that were searched is one."]}}